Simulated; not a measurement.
{"formula": "ThOSe", "space_group": "P4/nmm", "property": "point defect", "of": {"defect": "Y on Th's site"}, "method": {"name": "HSE06 supercell at one k-point, with the atoms held where r²SCAN left them after a search in PBEsol, and corrected for its size", "program": "VASP 6.6.1, with our DFT code for the band gap and the permittivities, and pydefect 0.10.1 for the correction"}, "notes": ["Charges from +1 to −1 were calculated, in a supercell of 48 atoms whose images lie 10.7 Å apart. There, at one mean-value k-point, away from Γ, VASP relaxed eight defect structures with PBEsol, and then, with r²SCAN, the best at each charge that the defect held. A relaxation stops, often at its first step in the second functional, once it is predicted to gain under 4 meV more in the first or 8 meV in the second, and that gain is counted. One that runs out of steps may have up to 50 meV left. The size correction (after Kumagai and Oba) uses a static permittivity of 22 to 26 by axis.", "Only the nearest neighbours are listed, so longer bonds may be left out.", "A shallow level's depth isn't the hybrid's own, since the model takes its mass and permittivity from the study in r²SCAN.", "The remaining notes are on the crystal's structure and ground state.", "The gap in r²SCAN is typically 20 to 30% too narrow, by our tests.", "With spin–orbit coupling a gap in r²SCAN is usually too narrow, so it needn't be nearer the real one than the gap without."], "caution": "Some of these results are doubtful; see the notes after them.", "values": {"host_band_gap_eV": 1.61, "stable_charges": [0, -1], "transition_levels": [{"charges": "0/-1", "above_valence_band_eV": 0.01, "below_conduction_band_eV": 1.6, "kind": "shallow acceptor"}]}, "structure": {"origin_choice": 2, "cell": {"a": 4.038, "c": 7.071}, "sites": [["Th", "2c", 0.25, 0.25, 0.1876], ["O", "2a", 0.75, 0.25, 0], ["Se", "2c", 0.25, 0.25, 0.6384]], "relaxed_in": "r²SCAN", "starting_structure": "a measured one from the Crystallography Open Database"}, "ground_state": {"method": "r²SCAN", "program": "our DFT code", "energy_above_hull_meV_per_atom": 0, "magnetic_order": "none"}, "notes_on_the_results": {"notes": ["VASP then ran HSE06 on two of the defect's structures and on the perfect cell, with the atoms held. Those are the states that were stable in r²SCAN or might become so, and the hybrid hasn't tested any other charge. The valence-band top is the perfect cell's highest level, moved by r²SCAN's step from its k-point to the true top, and the gap of 1.6 eV is HSE06's by our DFT code. These values leave out spin–orbit coupling, which narrows the ground state's gap by 0.20 eV.", "As the Fermi level rises through the gap, the defect's charge goes from 0 to −1. (0/−1) is shallow: no deeper state of its hole was found, and a hydrogen-like model with a calculated band mass of 0.5 free-electron masses binds it by roughly 0.011 eV. No positive state was found to be stable in the gap.", "Counting from the valence-band top, the study from r²SCAN's energies, in the same gap, has (0/−1) shallow, about 0.011 eV from the valence-band top by a hydrogen-like model.", "At a charge of −1, it has 4 O at 2.41 Å and 5 Se at 3.10 to 3.23 Å, where Th had 4 O at 2.42 Å and 5 Se at 3.11 to 3.19 Å.", "In HSE06 some of the charge is in a band at a charge of 0, so that state is left out.", "Much of the conduction-band bottom lies on Th, whose 5f levels r²SCAN misplaces, so the defect's levels are less sure than usual.", "These further numbers aren't settled. A state at a charge of 0 isn't counted, since some of the charge is in a band. If it is counted, then by HSE06's own states, at 0 and −1, (0/−1) lies 0.02 eV above the valence-band top. The energy of so spread a hole depends on the cell. At its one k-point, the perfect crystal's highest filled level lies 0.25 eV below the valence-band top, and the hole gains up to 0.14 eV by exchange with itself."], "on_the_method": {"known_error": "Only two deep acceptors' levels were checked, which were 0.06 and 0.13 eV deeper than measured."}}, "run_times": {"this_property": ["Our DFT code, r²SCAN single point (6 atoms, 72 k-points): 6 s on 4 vCPUs (AMD EPYC).", "Our DFT code, HSE06 single point (6 atoms, 128 k-points): 35 s on 16 vCPUs (AMD EPYC).", "Our DFT code, r²SCAN single point with band energies (6 atoms, 144 k-points, bands at 4 k-points): 7 s on 4 vCPUs (AMD EPYC).", "Our DFT code, r²SCAN DFPT Γ-point phonons, permittivity and Born charges with their ground state (6 atoms, 192 k-points, further k-points of its own for the field's response): 34 s on 16 vCPUs (AMD EPYC).", "pydefect, finite-size charge corrections, 10 runs: 2 to 3 s each on 4 vCPUs, summing to 21 s.", "Its runs, timed or not, include those on the perfect crystal, and the semilocal search for the defect's structures."]}}